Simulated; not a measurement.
{"formula": "CdSe", "space_group": "P6_3mc", "property": "a dopant's or impurity's charge states, levels and formation energy", "of": {"defect": "Zr on Cd's site"}, "series": ["Guests on Cd's site in CdSe (P6_3mc)", "Zr on Cd's site in different crystals"], "results": {"r²SCAN+rVV10": {"method": {"name": "r²SCAN+rVV10 supercell at one k-point, searched from several starting structures in PBEsol, corrected for its size, and set against HSE06's band edges, with the energies of the states that are stable or nearly so from a larger supercell of 96 atoms at four k-points", "program": "VASP 6.6.1 for the supercells and the alignment of the band edges, and our DFT code for the host's permittivities, gap in HSE06 and competing phases, with our own scripts for the search, the relaxations and the size correction", "known_error": "As it's run here, against 33 measured levels of 4d and 5d metals on a site (21 in Si or Ge), this method was 0.18 eV off on average, or 14% of the gap (35% at worst), and mostly too high, where guessing mid-gap is 26% off. Any that it didn't find in the gap (5) count as at its edge. That passed our mark. The tests of the method as it's run here weren't blind: the calculation, and our rules for which values count, were refined after results on those cases had been seen, though nothing was fitted to them. Formation energies were checked only for 8 interstitial 3d metals in Si, and were 0.43 eV (16%) from measured ones on average, and mostly too low.", "formation_energies": "They are VASP's, all shifted by under 0.01 eV, which is our DFT code's difference from it on single points at a charge of +2, each with its own elements. That is because VASP's PAW files here are lighter."}, "values": {"host_band_gap_in_HSE06_eV": 1.58, "stable_charges": [2, 1, 0], "further_charges_may_be_stable": true, "transition_levels": [{"charges": "+2/+1", "rests_on": "the carrier's orbital in the distorted cell without it, which avoids self-interaction", "above_valence_band_eV": 1.46, "below_conduction_band_eV": 0.12, "kind": "electron localised at the defect"}, {"charges": "+1/0", "above_valence_band_eV": null, "below_conduction_band_eV": null}], "formation_energy_with_fermi_level_at_valence_band_top_eV": {"+2": -1.25, "+1": 0.21, "0": null}, "formation_energy_with_fermi_level_in_mid_gap_eV": 0.33, "growth_for_these_energies": {"favours_the_defect": "most", "chemical_potentials_from_elements_at_0_K_eV": {"Zr": -1.84, "Cd": 0.0}, "in_equilibrium_with": ["elemental Cd", "solid Zr₂Se₃ (structure by analogy)"]}, "unpaired_electrons": {"+2": 0, "+1": 1}}, "bader_charges": {"method": "Bader's partition of r²SCAN+rVV10's density in our DFT code, on VASP's structures and spins, in units of e. They are usually much smaller than formal charges.", "by_the_cell's_charge": {"+2": {"guest": 2.02, "atom_that_it_replaces": 0.82, "nearest_neighbours": [{"element": "Se", "count": 4, "mean_charge": -0.92, "in_the_perfect_crystal": -0.82}]}}}, "second_code": {"method": "Our DFT code repeated the stable states in r²SCAN+rVV10 as single points on VASP's structures and spins, with its own PAW files and its own energies of the elements. It then searched each for a lower electronic state, with the spin free and the atoms held. The structures, the band edges, any change in a larger supercell and any hydrogen-like estimate are taken from the first calculation, so those aren't checked. For a localised carrier only the closed shell at its structure was repeated, since its energy is taken from that.", "levels_above_valence_band": {"(+2/+1)": {"VASP_eV": 1.46, "dft_eV": 1.47, "difference_as_percent_of_the_gap": 0.3}}, "formation_energy_from_the_elements_in_mid_gap": {"VASP_eV": -1.51, "dft_eV": -1.51, "difference_as_percent": 0.1}, "search_by_charge": {"+2": "It found no state more than 0.05 eV lower."}}}, "HSE06": {"method": {"name": "HSE06 supercell at one k-point, with the atoms relaxed from where r²SCAN+rVV10 left them after a search in PBEsol, and corrected for its size, with r²SCAN+rVV10's changes of energy in a larger supercell of 96 atoms at four k-points", "program": "Our DFT code, after the semilocal runs in VASP 6.6.1, with our own scripts for the search, the relaxations and the size correction", "known_error": "As it's run here, against 33 measured levels of 4d and 5d metals on a site (21 in Si or Ge), this method was 0.12 eV off on average, or 10% of the gap (32% at worst), and mostly too high, where guessing mid-gap is 26% off. Any that it didn't find in the gap (6) count as at its edge. That passed our mark. The tests of the method as it's run here weren't blind: the calculation, and our rules for which values count, were refined after results on those cases had been seen, though nothing was fitted to them."}, "values": {"host_band_gap_eV": 1.58, "stable_charges": [2, 1, 0], "further_charges_may_be_stable": true, "transition_levels": [{"charges": "+2/+1", "above_valence_band_eV": 1.45, "below_conduction_band_eV": 0.13}, {"charges": "+1/0", "above_valence_band_eV": null, "below_conduction_band_eV": null}]}}, "DD-RSH-CAM": {"method": {"name": "DD-RSH-CAM supercell at one k-point, with the atoms relaxed from where r²SCAN+rVV10 left them after a search in PBEsol, and corrected for its size, with r²SCAN+rVV10's changes of energy in a larger supercell of 96 atoms at four k-points", "program": "Our DFT code, after the semilocal runs in VASP 6.6.1, with our own scripts for the search, the relaxations and the size correction", "known_error": "As it's run here, against 31 measured levels of 4d and 5d metals on a site (21 in Si or Ge), this method was 0.17 eV off on average, or 13% of the gap (32% at worst), and mostly too high, where guessing mid-gap is 25% off. Any that it didn't find in the gap (6) count as at its edge. That passed our mark. It gave no value for 2 more. The tests of the method as it's run here weren't blind: the calculation, and our rules for which values count, were refined after results on those cases had been seen, though nothing was fitted to them."}, "values": {"host_band_gap_eV": 2.1, "stable_charges": [2, 1, 0], "further_charges_may_be_stable": true, "transition_levels": [{"charges": "+2/+1", "above_valence_band_eV": 1.7, "below_conduction_band_eV": 0.41}, {"charges": "+1/0", "above_valence_band_eV": null, "below_conduction_band_eV": null}], "capture_of_a_carrier": {"charge_before": 1, "captures": "hole", "zero_phonon_line_eV": 1.7, "relaxation_energy_eV": 0.37, "mean_phonon_energy_meV": 24, "huang_rhys_factor": 15.2, "classical_barrier_to_nonradiative_capture_eV": 1.21, "emission_peak_if_radiative_eV": 1.33, "emission_width_at_300_K_eV": 0.34}}}}, "agreement": "The functionals r²SCAN+rVV10, HSE06 and DD-RSH-CAM agree that this defect can turn positive (a donor level), and that it is stable at a charge of +2, +1 and 0. A level counts here however deep it is, and needn't dope the crystal. Further charges may be stable in each. The one level that can be compared is (+2/+1): r²SCAN+rVV10, HSE06 and DD-RSH-CAM put it 92%, 92% and 81% of the way up their gaps, and differ by 11% of the gap. Levels that aren't settled in r²SCAN+rVV10, HSE06 and DD-RSH-CAM are left out of this comparison, and may differ more. These results aren't independent: the hybrids start from r²SCAN+rVV10's structures and spins, or from each other's, and try no other charge, and r²SCAN+rVV10 takes HSE06's band edges.", "formation_energy_from_the_elements_in_mid_gap": {"about": "The guest comes from its element at 0 K, and any atom that it replaces returns to its own, so no compound limits their chemical potentials. The Fermi level is in the middle of HSE06's gap, and each method has its own lowest charge there. The elements have r²SCAN's structures and magnetic orders in each method, but for weak moments and moves worth under 0.05 eV, and any change that r²SCAN found in a larger supercell is added in each. Unless it's noted otherwise, the r²SCAN and rev-vdW-DF2 values are VASP's, shifted by our DFT code's difference from it on single points in r²SCAN. The HSE06 value comes from the same code and supercells as its levels, with no dispersion forces. The rev-vdW-DF2 value comes from single points in VASP on r²SCAN's structures and spins, at each charge within 0.5 eV of the lowest in r²SCAN. HSE06's and rev-vdW-DF2's formation energies haven't been checked against measurements. HSE06's value rests on elemental Zr, and a hybrid is poorly suited to a metal with partly filled d bands.", "r²SCAN+rVV10": {"program": "VASP, shifted towards our DFT code", "charge": 2, "energy_eV": -1.51}, "HSE06": {"program": "our DFT code", "charge": 2, "energy_eV": -1.49, "by_charge_with_fermi_level_at_valence_band_top_eV": {"+2": -3.07, "+1": -1.62}}, "rev-vdW-DF2": {"program": "VASP, shifted towards our DFT code", "charge": 2, "energy_eV": -1.38}, "agreement": {"on_the_sign": "they agree", "spread_eV": 0.13, "spread_as_percent_of_the_mean_size": 9}}, "explaining_quantities": {"about": "These are for the first supercell, and the charges that came out stable, except those whose energy is only an estimate. Each functional relaxes from the last one's structure, and stops once it's predicted to gain under 8 meV more (16 in r²SCAN, after its first step), so distances may be a few hundredths of an Å off its own minimum, or still the last one's. One k-point can split bonds that should be equal, by as much as 6% for a soft centre in a narrow gap, and so a splitting of that size doesn't show a real distortion. A guest's move off its site may be false too. Orbitals are Kohn–Sham ones at the supercell's one k-point, which misses the band edges, and count from that functional's own valence-band top with no correction for the cell's charge, so they aren't transition levels. The nearest atoms needn't all be bonded.", "host_band_edges_on_r²SCAN+rVV10's_structure_with_the_mean_potentials_aligned": {"r²SCAN+rVV10": {"valence_band_top_eV": 0.0, "conduction_band_bottom_eV": 1.07}, "HSE06": {"valence_band_top_eV": -0.29, "conduction_band_bottom_eV": 1.3}}, "host_static_permittivity_in_r²SCAN_principal_values": [9.4, 9.4, 9.9], "r²SCAN+rVV10": {"moments_and_shares": "within VASP's atomic spheres", "nearest_atoms_of_the_replaced_atom_Å": {"Se": [2.64, 2.64, 2.64, 2.65]}, "by_charge": {"+2": {"no_atom_moved_in_this_functional": true, "nearest_atoms_Å": {"Se": [2.55, 2.56, 2.56, 2.56]}, "guest_off_its_site_Å": 0.02, "largest_move_of_a_host_atom_Å": 0.12, "the_cell's_moment_μB": 0, "highest_filled_orbital": {"eV": -0.32, "percent_on_the_guest": 1}, "lowest_empty_orbital": {"eV": 1.75, "percent_on_the_guest": 69}}, "+1": {"nearest_atoms_Å": {"Se": [2.61, 2.61, 2.62, 2.64]}, "guest_off_its_site_Å": 0.06, "largest_move_of_a_host_atom_Å": 0.08, "percent_of_the_trapped_carrier_on_the_guest": 78}}}, "HSE06": {"moments_and_shares": "Hirshfeld's and Voronoi's, in our DFT code", "nearest_atoms_of_the_replaced_atom_Å": {"Se": [2.64, 2.64, 2.64, 2.65]}, "by_charge": {"+2": {"nearest_atoms_Å": {"Se": [2.55, 2.55, 2.55, 2.55]}, "guest_off_its_site_Å": 0.03, "largest_move_of_a_host_atom_Å": 0.13, "the_cell's_moment_μB": 0, "highest_filled_orbital": {"eV": -0.34, "percent_on_the_guest": 1}, "lowest_empty_orbital": {"eV": 2.35, "percent_on_the_guest": 47}}, "+1": {"no_atom_moved_in_this_functional": true, "nearest_atoms_Å": {"Se": [2.61, 2.61, 2.62, 2.64]}, "guest_off_its_site_Å": 0.06, "largest_move_of_a_host_atom_Å": 0.08, "the_cell's_moment_μB": 1, "moment_on_the_guest_μB": 0.76, "highest_filled_orbital": {"eV": 1.46, "percent_on_the_guest": 64}, "lowest_empty_orbital": {"eV": 2.58, "percent_on_the_guest": 6}}}}, "DD-RSH-CAM": {"moments_and_shares": "Hirshfeld's and Voronoi's, in our DFT code", "nearest_atoms_of_the_replaced_atom_Å": {"Se": [2.64, 2.64, 2.64, 2.65]}, "by_charge": {"+2": {"nearest_atoms_Å": {"Se": [2.53, 2.53, 2.53, 2.53]}, "guest_off_its_site_Å": 0.03, "largest_move_of_a_host_atom_Å": 0.15, "the_cell's_moment_μB": 0, "highest_filled_orbital": {"eV": -0.35, "percent_on_the_guest": 1}, "lowest_empty_orbital": {"eV": 2.86, "percent_on_the_guest": 46}}, "+1": {"no_atom_moved_in_this_functional": true, "nearest_atoms_Å": {"Se": [2.61, 2.61, 2.62, 2.64]}, "guest_off_its_site_Å": 0.06, "largest_move_of_a_host_atom_Å": 0.08, "the_cell's_moment_μB": 1, "moment_on_the_guest_μB": 0.77, "highest_filled_orbital": {"eV": 1.41, "percent_on_the_guest": 64}, "lowest_empty_orbital": {"eV": 3.11, "percent_on_the_guest": 7}}}}}, "structure": {"host": {"relaxed_in": "r²SCAN+rVV10", "relaxed_by": "our DFT code", "cell": {"a": 4.316, "c": 7.043}, "sites": [["Cd", "2b", "1/3", "2/3", 0], ["Se", "2b", "1/3", "2/3", 0.3757]], "starting_structure": "a measured one from the Crystallography Open Database"}, "defect_in_r²SCAN+rVV10": {"supercell_vectors_Å": [[8.633, 0.0, -7.043], [-4.316, 7.476, -7.043], [4.316, 7.476, 7.043]], "the_16_nearest_atoms_from_the_guest_by_charge_Å": {"+2": [["Se", 0.01, -0.01, 2.55], ["Se", 0.01, 2.42, -0.83], ["Se", 2.1, -1.21, -0.82], ["Se", -2.1, -1.21, -0.83], ["Cd", 0.02, 2.49, -3.58], ["Cd", -2.16, -1.25, -3.58], ["Cd", 2.16, -1.26, -3.58], ["Cd", -2.21, -1.29, 3.55], ["Cd", 2.23, 3.77, 0.06], ["Cd", -4.38, 0.03, 0.06], ["Cd", -0.01, 2.55, 3.56], ["Se", 0.01, -0.01, -4.38], ["Cd", -2.23, 3.77, 0.04], ["Cd", -2.15, -3.82, 0.04], ["Cd", 4.39, 0.04, 0.04], ["Cd", 2.16, -3.82, 0.05]], "+1": [["Se", 2.13, -1.28, -0.79], ["Se", -0.05, 2.48, -0.81], ["Se", -2.16, -1.23, -0.83], ["Se", -0.01, 0.0, 2.64], ["Cd", 2.15, -1.25, -3.5], ["Cd", 0.0, 2.49, -3.51], ["Cd", -2.19, -1.25, -3.52], ["Cd", 2.17, 3.75, 0.07], ["Cd", 4.34, 0.01, 0.06], ["Se", -0.02, -0.01, -4.34], ["Cd", -2.19, -3.78, 0.06], ["Cd", 2.14, -3.82, 0.08], ["Cd", -0.01, 2.52, 3.58], ["Cd", 2.19, -1.26, 3.58], ["Cd", -4.38, 0.0, 0.08], ["Cd", -2.18, -1.27, 3.58]]}}}, "notes": {"on all the methods": ["Charges from +2 to 0 were calculated, in a supercell of 48 atoms whose images lie 11.1 Å apart. There, at one mean-value k-point, away from Γ, VASP relaxed 19 defect structures with PBEsol, and then, with r²SCAN+rVV10, the best at each charge that the defect held. A relaxation stops, often at its first step in the second functional, once it is predicted to gain under 4 meV more in the first or 8 meV in the second (16 after its first step), and that gain is counted. One that runs out of steps may have up to 50 meV left. The size correction (after Kumagai and Oba) uses a static permittivity of 9.4 to 10.0 by axis. Of the structures in PBEsol, 8 began from random distortions, at charges of +2 and +1. Where PBEsol left other forms near the best there, the lowest few were relaxed in r²SCAN+rVV10 too. That stage found no clearly lower state that is counted.", "Only the nearest neighbours are listed, so longer bonds may be left out.", "Every value leaves out spin–orbit coupling, which in r²SCAN+rVV10 narrows the host's gap by 0.12 eV (11%).", "The host was relaxed with its symmetry kept. On a coarser k-mesh that both codes took, VASP's gap with the supercell's PAW files differs from our DFT code's in HSE06 by −0.005 eV (−0.3%), and in DD-RSH-CAM by +0.011 eV (+0.5%).", "DD-RSH-CAM's share of exact exchange comes from the electronic permittivity in r²SCAN, and wasn't made self-consistent. Fitted to the screening in the random-phase approximation on r²SCAN's bands, its inverse range is 1.19 Å⁻¹.", "The search can still miss a lower structure. In 91 settled defects of a random sample, twelve further random starting structures at each charge that they held lowered the least energy at some Fermi level by over 0.1 eV in 11, in r²SCAN's first supercell. The median of those falls was 0.4 eV (17% of the gap), and the largest 1.9 eV. Counting unstable charges too, 27 of 424 states fell by over 0.1 eV. This record's values include no such further random structures.", "To scale any error here, 0.1 eV is 6.3% of this crystal's gap in HSE06. The tests and other runs of ours that the methods' notes cite mostly used earlier builds of the programs."], "on r²SCAN+rVV10": ["Aligned by the mean electrostatic potential, HSE06's valence-band top lies 0.29 eV below r²SCAN+rVV10's, and its conduction-band bottom 0.22 eV above r²SCAN+rVV10's, whose gap is 1.07 eV with the supercell's settings. Unless it is said below, a deep level stays put while those edges move, so its depth changes by that edge's shift.", "With r²SCAN+rVV10, VASP also relaxed the states that are stable or nearly so in a larger supercell, of 96 atoms whose images lie 14.1 Å apart, and corrected them likewise. That changed their energies by +0.01 eV at +2, +0.02 eV at +1 and +0.01 eV at +1 with the electron trapped. In that cell they and the perfect crystal were last relaxed with four k-points in place of one, which by itself changed their energies by up to 0.01 eV, except that a state with a trapped or a widely spread carrier kept one, and takes that change from a state without it. The results include those changes, while the structures are the first cell's. Any other charge takes the change of the nearest one that was repeated without a trapped carrier. Counting from the valence-band top, the first cell alone gave (+2/+1) at 1.46 eV; (+1/0) not settled.", "At the level (+2/+1) the electron is localised on a single Zr (one with 4 Se neighbours). Its energy is taken from the orbital that it fills, in the distorted cell with that orbital empty, since r²SCAN would spread it out, and moves with the conduction-band bottom from r²SCAN to HSE06. The level (+1/0) isn't given: a further electron may well be held like the one before it, but this method can't show how deeply. It isn't known whether the defect can turn negative.", "At a charge of +2, it has 4 Se at 2.56 Å, where Cd had 4 Se at 2.64 Å. At a charge of +1 the defect has the localised electron. 78% of its orbital is on one Zr. The Zr's 4 bonds to Se, of 2.56 Å, lengthen by between 0.05 and 0.08 Å.", "Where Zr has a partly filled d or f shell, its levels are less sure, since r²SCAN misplaces such a shell.", "These further numbers aren't settled. The distortion that traps the electron costs 0.27 eV, so that its light would peak at 1.19 eV.", "These numbers aren't settled, and are only for information. With the Fermi level at the valence-band top, the formation energy came out at 1.78 eV or less at a charge of 0. A bound isn't a run's energy, but that of the next charge with a weakly bound carrier added.", "With the Fermi level less than 0.62 eV above the valence-band top its energy is below zero, so it would form until it had pushed the Fermi level back.", "The chemical potentials rest on energies at 0 K in r²SCAN+rVV10, by our DFT code, of the elements, the host and any competing phases, each relaxed within its symmetry and searched for lower magnetic states in small cells. Those phases were picked from lists of known and predicted crystals by earlier calculations and learned potentials' estimates, so one may have been missed. Unmeasured cells that seem to be only the host with a little of the guest weren't counted.", "The potentials depend on a compound of which our lists have no measured structure. If it isn't really so stable, the defect would usually cost less."], "on HSE06": ["Our DFT code then relaxed the perfect cell and three of the defect's structures in HSE06, on the same lattice but without dispersion forces. The perfect cell's atoms hardly moved. The valence-band top and the gap of 1.58 eV are HSE06's by our DFT code for the crystal's own cell, whose atoms were relaxed likewise, but on a k-mesh and with its symmetry kept. That hardly changed the gap.", "At each structure's end our DFT code searched for a lower electronic state, with the net spin free. The atoms were held in that search, so it can miss a state that is lower only once they have moved. For the states that count it found none more than 0.03 eV lower.", "With r²SCAN+rVV10, VASP also relaxed the states that are stable or nearly so in a larger supercell, of 96 atoms whose images lie 14.1 Å apart, and corrected them likewise. That changed their energies by +0.01 eV at +2 and +0.01 eV at +1. In that cell they and the perfect crystal were last relaxed with four k-points in place of one, which by itself changed their energies by up to 0.01 eV, except that a state with a trapped or a widely spread carrier kept one, and takes that change from a state without it. HSE06 wasn't run in that cell, and its energies at those charges are given the same changes. Any other charge takes the change of the nearest one that was repeated without a trapped carrier. Where its own electron is spread and not trapped, that state takes the change of the one without it.", "As the Fermi level rises through the gap, the defect's charge goes from +2 to +1, then 0. (+2/+1) lies 1.45 eV above the valence-band top and 0.13 eV below the conduction-band bottom. (+1/0) isn't settled: at a charge of 0, a further electron may well be held like the one before it, but this method can't show by how much. It isn't known whether the defect can turn negative.", "Counting from the valence-band top, the study from r²SCAN+rVV10's energies, in the same gap, has (+2/+1) at 1.46 eV; (+1/0) not settled. That study's energy at a charge of +1 isn't plain r²SCAN's, whose self-interaction tends to spread a carrier. The trapped electron's energy is taken from its orbital, as calculated in the same structure without that carrier.", "At a charge of +2, it has 4 Se at 2.55 Å, where Cd had 4 Se at 2.64 Å. At a charge of +1, with one unpaired electron and 76% of the atoms' spin on one Zr, it has 4 Se at 2.61 to 2.64 Å, where Cd had 4 Se at 2.64 Å.", "The defect's own relaxation in HSE06 gained 0.01 eV at +2 and 0.00 eV at +1.", "Where Zr has a partly filled d or f shell, its levels are less sure, since its starting structures and spins come from semilocal functionals, and a hybrid too can misplace such a shell."], "on DD-RSH-CAM": ["Our DFT code then relaxed the perfect cell and three of the defect's structures in DD-RSH-CAM, on the same lattice but without dispersion forces. The perfect cell's atoms hardly moved. The valence-band top and the gap of 2.10 eV are DD-RSH-CAM's by our DFT code for the crystal's own cell, whose atoms were relaxed likewise, but on a k-mesh and with its symmetry kept. That hardly changed the gap. DD-RSH-CAM's share of exact exchange falls from 100% at short range to 16% at long range, which is the inverse of the crystal's electronic permittivity, and is half way between at 0.4 Å.", "At each structure's end our DFT code searched for a lower electronic state, with the net spin free. The atoms were held in that search, so it can miss a state that is lower only once they have moved. For the states that count it found none more than 0.03 eV lower.", "With r²SCAN+rVV10, VASP also relaxed the states that are stable or nearly so in a larger supercell, of 96 atoms whose images lie 14.1 Å apart, and corrected them likewise. That changed their energies by +0.01 eV at +2 and +0.01 eV at +1. In that cell they and the perfect crystal were last relaxed with four k-points in place of one, which by itself changed their energies by up to 0.01 eV, except that a state with a trapped or a widely spread carrier kept one, and takes that change from a state without it. DD-RSH-CAM wasn't run in that cell, and its energies at those charges are given the same changes. Any other charge takes the change of the nearest one that was repeated without a trapped carrier. Where its own electron is spread and not trapped, that state takes the change of the one without it.", "As the Fermi level rises through the gap, the defect's charge goes from +2 to +1, then 0. (+2/+1) lies 1.70 eV above the valence-band top and 0.41 eV below the conduction-band bottom. (+1/0) isn't settled: at a charge of 0, a further electron may well be held like the one before it, but this method can't show by how much. It isn't known whether the defect can turn negative.", "Counting from the valence-band top, the study from r²SCAN+rVV10's energies, in HSE06's gap of 1.6 eV, has (+2/+1) at 1.46 eV; (+1/0) not settled. That puts (+2/+1) 0.12 eV below HSE06's conduction-band bottom. That study's energy at a charge of +1 isn't plain r²SCAN's, whose self-interaction tends to spread a carrier. The trapped electron's energy is taken from its orbital, as calculated in the same structure without that carrier.", "At a charge of +2, it has 4 Se at 2.53 Å, where Cd had 4 Se at 2.64 Å. At a charge of +1, with one unpaired electron and 78% of the atoms' spin on one Zr, it has 4 Se at 2.61 to 2.64 Å, where Cd had 4 Se at 2.64 Å.", "The defect's own relaxation in DD-RSH-CAM gained 0.01 eV at +2 and 0.00 eV at +1.", "At a charge of +1 the defect can capture a hole from the valence-band top, which frees 1.70 eV. The atoms then move, by 2.3 amu^½ Å in mass-weighted distance, and give 0.37 eV to phonons, so the emission peaks at 1.33 eV. Of that relaxation, 0.13 eV is the correction for the cell's size, mostly for the ions' polarisation beyond it. The motion and its forces are only those within the cell. By the forces that set off that motion, the phonons' mean energy is 24 meV, and so the Huang–Rhys factor is 15. That makes the band 0.22 eV wide at half its height in the cold, and 0.34 eV at 300 K. The two states' parabolas cross 1.2 eV up, which is the classical barrier to capture without light. Any error in DD-RSH-CAM's gap passes into these energies. Stiff modes rule the phonons' mean energy, so the Huang–Rhys factor is a lower bound. This isn't the light of a transition within Zr's own d or f shells, which wasn't calculated. This hybrid's light, as it's calculated here, wasn't checked against measurement. This capture's relaxation rests on one k-point in the first supercell, and has no usable check on more. ", "Where Zr has a partly filled d or f shell, its levels are less sure, since its starting structures and spins come from semilocal functionals, and a hybrid too can misplace such a shell."]}, "run_times": ["HSE06 single point, with a search for lower states, in our DFT code (48 atoms): 189 s on 8 vCPUs (AMD EPYC).", "HSE06 relaxation, with a search for lower states, in our DFT code, 4 runs (48 atoms): 92 to 1,830 s each on 8 vCPUs (AMD EPYC, Intel Xeon).", "HSE06 band edges of the host in our DFT code (4 atoms): 6 s on 16 vCPUs (AMD EPYC).", "HSE06 relaxation of the host's own cell in our DFT code (4 atoms): 55 s on 8 vCPUs (Intel Xeon).", "DD-RSH-CAM single point, with a search for lower states, in our DFT code, 2 runs (48 atoms): 144 to 236 s each on 8 vCPUs (AMD EPYC).", "DD-RSH-CAM relaxation, with a search for lower states, in our DFT code, 4 runs (48 atoms): 107 to 1,394 s each on 8 vCPUs (AMD EPYC, Intel Xeon).", "DD-RSH-CAM band edges of the host in our DFT code (4 atoms): 9 s on 16 vCPUs (AMD EPYC).", "DD-RSH-CAM relaxation of the host's own cell in our DFT code (4 atoms): 51 s on 8 vCPUs (Intel Xeon).", "HSE06 single point of a reference in our DFT code, 2 runs (2 atoms): 17 to 18 s each on 8 vCPUs (AMD EPYC).", "r²SCAN+rVV10 single point, with a search for lower states, in our DFT code, 3 runs (48 atoms): 43 to 72 s each on 8 vCPUs (AMD EPYC, Intel Xeon).", "r²SCAN+rVV10 single point of a reference in our DFT code, 2 runs (2 atoms): 4 to 15 s each on 8 vCPUs (AMD EPYC, Intel Xeon)."]}